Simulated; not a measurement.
{"formula": "EuNi2As2", "space_group": "I4/mmm", "property": "Bader charges", "method": {"name": "r²SCAN, with Bader's analysis of the density", "program": "our DFT code", "known_error": "In our tests on over 100 crystals, our DFT code's and VASP's mean charges of an element differed by 0.01 e in the median, and by about 0.3 e at most, in perchlorates, where our DFT code's match a calculation with all the electrons."}, "notes": ["A Bader charge is not an oxidation state: in a salt it's usually smaller, and in an alloy it also counts how the atoms share the space.", "Our own script averages the atoms' charges, and gives any maximum of the density on a bond between two like atoms of a non-metal or metalloid to those atoms.", "Electrons between the atoms, as in an electride, count as an atom's unless the density has a maximum there.", "The remaining notes are on the crystal's structure and ground state.", "r²SCAN puts Eu's filled 4f levels too high, which narrows the gap of a compound of divalent Eu or closes it, and its volume can be 5% too small.", "r²SCAN can choose the wrong magnetic order in a metal."], "structure": {"cell": {"a": 4.08, "c": 10.107}, "sites": [["Eu", "2a", 0, 0, 0], ["Ni", "4d", 0, 0.5, 0.25], ["As", "4e", 0, 0, 0.3651]], "relaxed_in": "r²SCAN", "starting_structure": "a calculated one from the Materials Project"}, "values": {"mean_charges_e": {"Eu": 1.38, "Ni": -0.04, "As": -0.65}, "mean_basin_volumes_Å3": {"Eu": 18.4, "Ni": 12.9, "As": 19.9}}, "ground_state": {"method": "r²SCAN", "program": "our DFT code", "energy_above_hull_meV_per_atom": 0, "magnetic_order": "antiferromagnetic"}, "run_times": {"this_property": ["Our DFT code, r²SCAN single point with Bader charges (10 atoms, 576 k-points, spin-polarised): 33 s on 16 vCPUs (AMD EPYC)."]}}